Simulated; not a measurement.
{"formula": "Ti2Pd2InBi", "space_group": "I-42d", "property": "refractive index and optical absorption", "method": {"name": "r²SCAN with spin–orbit coupling, by independent particles, with the shift that would give HSE06's gap without the coupling, and without excitons, local fields or phonons", "program": "dft", "known_error": "In our tests it missed 15 measured gaps of compounds of Tl, Pb or Bi by 0.4 eV on average, mostly too low, and eight refractive indices were 4% too high."}, "notes": ["Each transition is smeared by 0.1 eV, which limits how well an onset is placed.", "The onsets share the error of HSE06's gap. In our tests on nine compounds of Pd, Pt or Ir without moments, none an oxide, fluoride or chloride, HSE06 missed the measured gap by 0.3 eV on average, either way.", "The remaining notes are on the crystal's structure and ground state.", "Without spin–orbit coupling, the gap in r²SCAN of a compound of Pb, Bi or Po can be far wider than the real one, as it is in PbTe and Bi₂Te₃."], "values": {"refractive_index_at_long_wavelengths": 4.9, "electronic_permittivity": 24.0, "refractive_index_at_589_nm": 4.17, "refractive_index_at_589_nm_by_polarisation": {"across c": 4.22, "along c": 4.09}, "birefringence_at_long_wavelengths": 0.022, "birefringence_at_589_nm": 0.133, "abbe_number": null, "onset_of_direct_absorption_at_1_per_μm_eV": 0.96, "onset_above_band_gap_eV": 0.33, "onset_of_direct_absorption_at_10_per_μm_eV": 1.27, "direct_absorption_at_589_nm_per_μm": 72, "efficiency_of_an_ideal_solar_cell_0.5_μm_thick_by_direct_absorption_percent": 16.2}, "structure": {"cell": {"a": 6.236, "c": 12.52}, "sites": [["Ti", "8c", 0, 0, 0.2439], ["Pd", "8d", 0.2456, 0.25, 0.125], ["In", "4a", 0, 0, 0], ["Bi", "4b", 0, 0, 0.5]], "relaxed_in": "r²SCAN", "starting_structure": "a calculated one from the Open Quantum Materials Database"}, "ground_state": {"method": "r²SCAN", "program": "dft", "energy_above_hull_meV_per_atom": 31, "magnetic_order": "none"}, "notes_on_the_results": {"notes": ["Every transition is moved up by 0.17 eV, which without the coupling would make the least direct gap 0.65 eV, as in HSE06. The coupling narrows r²SCAN's least direct gap by 0.02 eV, to 0.46 eV, which the shift makes 0.63 eV. It narrows r²SCAN's band gap by 0.03 eV, and the same change turns the 0.65 eV in HSE06 into 0.62 eV.", "Direct absorption that is under 1 per μm, but can still matter in a thick piece, begins at the least direct gap of 0.63 eV.", "The polarisations' onsets lie close together: their spread, from where one reaches 1 per μm to where all do, is 0.01 eV.", "Up to 8 eV, the mean ε₂, smoothed by 0.1 eV, has a peak of 37 at 1.7 eV.", "Light of 589 nm lies above the direct gap, so the index there is the real part of a complex one, which we haven't tested and which can change fast with the wavelength. The mean index doesn't rise from 656 nm to 486, where it is 4.81 and 3.34, so it has no Abbe number.", "Sunlight (AM1.5G) offers 61.4 mA/cm² above the band gap of 0.62 eV, of which a film 500 nm thick on a mirror, with no reflection at its front, absorbs 50.4. With only the radiative loss of a perfect absorber with that gap, a film's efficiency would be 16.2%.", "Without the coupling, by the same functional and shift, absorption would reach 1 per μm at 0.97 eV, which is 0.32 eV above its band gap of 0.65 eV; at 589 nm the absorption would be 69 per μm and the index 4.35; a film's efficiency would be 17.1%."]}, "run_times": {"this_property": ["r²SCAN single point (12 atoms, 36 k-points): 10 s on 4 vCPUs (AMD EPYC).", "HSE06 single point with band energies (12 atoms, 75 k-points, bands at 5 k-points): 46 s on 16 vCPUs (AMD EPYC).", "r²SCAN+SOC single point with band energies (12 atoms, 75 k-points, with a search for the band edges over many further k-points): 21 s on 16 vCPUs (AMD EPYC).", "r²SCAN+SOC ground state and band symmetries (12 atoms, 4×4×4 k-mesh): 64 s on 16 vCPUs (AMD EPYC).", "r²SCAN+SOC single point with independent-particle optics (12 atoms, 6×6×6 k-mesh, 18×18×18 k-mesh for the optics, 350 bands): 19 min on 16 vCPUs (AMD EPYC).", "r²SCAN single point with independent-particle optics (12 atoms, 6×6×6 k-mesh, 18×18×18 k-mesh for the optics, 175 bands): 2.4 min on 16 vCPUs (AMD EPYC).", "r²SCAN single point with independent-particle optics (12 atoms, 147 k-points, 175 bands, k·p interpolation between the k-points): 2.3 min on 4 vCPUs (AMD EPYC).", "Together these used 6.5 vCPU-hours."]}}